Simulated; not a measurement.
{"formula": "Cd4ZnSe5", "space_group": "R3m", "property": "point defect", "of": {"defect": "interstitial Cd"}, "method": {"name": "r²SCAN+rVV10 supercell at one k-point, searched from several starting structures in PBEsol, corrected for its size, and set against HSE06's band edges", "program": "VASP 6.6.1, with our DFT code for the band edges and the permittivity, and pydefect 0.10.1 for the correction"}, "notes": ["Charges from +2 to 0 were calculated, in a supercell of 70 atoms whose images lie 11.2 Å apart. There, at one mean-value k-point, away from Γ, VASP relaxed 18 defect structures with PBEsol, and then, with r²SCAN+rVV10, the best at each charge that the defect held. A relaxation stops, often at its first step in the second functional, once it is predicted to gain under 4 meV more in the first or 8 meV in the second, and that gain is counted. One that runs out of steps may have up to 50 meV left. The size correction (after Kumagai and Oba) uses a static permittivity of 9.7 to 10.1 by axis.", "Only its likeliest places were calculated, so a lower one may have been missed. Only the nearest neighbours are listed, so longer bonds may be left out."], "caution": "The crystal's structure or ground state is in some doubt; see the notes after the results.", "values": {"host_band_gap_eV": 1.57, "stable_charges": [2, 1, 0], "further_charges_may_be_stable": true, "transition_levels": [{"charges": "+2/+1", "above_valence_band_eV": 1.51, "below_conduction_band_eV": 0.06, "kind": "shallow donor"}, {"charges": "+1/0", "above_valence_band_eV": 1.55, "below_conduction_band_eV": 0.02, "kind": "shallow donor"}], "formation_energy_with_fermi_level_at_valence_band_top_eV": {"+2": -1.22, "+1": 0.29, "0": 1.84}, "formation_energy_with_fermi_level_in_mid_gap_eV": 0.35, "growth_for_these_energies": {"favours_the_defect": "most", "chemical_potentials_from_elements_at_0_K_eV": {"Cd": 0.0}, "in_equilibrium_with": ["the phases into which the crystal would decompose, in its place", "elemental Cd"]}, "opposite_growth": {"chemical_potentials_from_elements_at_0_K_eV": {"Cd": -1.45}, "in_equilibrium_with": ["the phases into which the crystal would decompose, in its place", "elemental Se", "solid CdSe from the Materials Project"], "adds_to_formation_energy_eV": 1.45}}, "structure": {"cell": {"a": 4.24, "c": 52.336}, "sites": [["Cd", "3a", 0, 0, 0], ["Cd", "3a", 0, 0, 0.1965], ["Cd", "3a", 0, 0, 0.4018], ["Cd", "3a", 0, 0, 0.5983], ["Zn", "3a", 0, 0, 0.7986], ["Se", "3a", 0, 0, 0.0503], ["Se", "3a", 0, 0, 0.2468], ["Se", "3a", 0, 0, 0.4523], ["Se", "3a", 0, 0, 0.6485], ["Se", "3a", 0, 0, 0.8452]], "relaxed_in": "r²SCAN+rVV10", "starting_structure": "a calculated one from the Alexandria database"}, "ground_state": {"method": "r²SCAN+rVV10", "program": "our DFT code", "energy_above_hull_meV_per_atom": 18, "magnetic_order": "none"}, "notes_on_the_results": {"notes": ["Aligned by the mean electrostatic potential, HSE06's valence-band top lies 0.27 eV below r²SCAN+rVV10's, and its conduction-band bottom 0.26 eV above r²SCAN+rVV10's, whose gap is 1.04 eV with the supercell's settings. Unless it is said below, a deep level stays put while those edges move, so its depth changes by that edge's shift.", "The level (+2/+1) is shallow: no deeper state of its electron was found by a search that began in PBEsol, and a hydrogen-like model with a calculated band mass of 0.11 free-electron masses binds it by roughly 0.063 eV. The level (+1/0) is shallow: no deeper state of its electron was found by a search that began in PBEsol, and a hydrogen-like model with a calculated band mass of 0.11 free-electron masses binds it by roughly 0.016 eV.", "At a charge of +2, it has 4 Se at 2.63 to 2.80 Å and 1 Zn at 3.20 Å, and one Zn atom has moved 3.0 Å away from it.", "At a charge of 0 it or the atoms near it can rearrange, but the best such structure that was found misses being stable by 0.28 eV where it comes nearest: it has 4 Se at 2.63 to 2.83 Å and 1 Zn at 2.73 Å, and one Zn atom has moved 2.8 Å away from it.", "These energies put the crystal 18 meV per atom above its competing phases of other formulas, which is within the functional's error, so it is taken as level with them, which narrows the chemical potentials' range or fixes them.", "No run was made at a negative charge, since the search stops where PBEsol shows no level of the defect's own for more electrons, so such a state isn't ruled out. At charges of +2 and 0, seven of the structures began with this Cd exchanged with a nearby Zn, or in a further void, between cations. Low-lying results were relaxed at neighbouring charges too. The promising ones were relaxed with r²SCAN+rVV10 too, and were to count only where they lay over 0.05 eV below the best other structure. In VASP's runs with r²SCAN+rVV10, those led to a lower structure than the rest of the search did, by 0.54 eV at +2. At +2 this Cd has taken the place of one Zn, and lies 0.21 Å from that site. So the defect is there really Cd on Zn's site, with an interstitial Zn 3.20 Å away. At +2 that Zn has 4 Se at 2.49 Å. No barrier between the forms was calculated, so a higher one may persist, with other levels. With a shallow or a trapped carrier, the defect keeps the form that it has at the charge which binds that carrier. The distortions that might trap a carrier at +2 were sought only on the Cd and the atoms nearest it, which needn't include the displaced Zn. Once this Cd has the site of one Zn, and that atom lies about 4.6 Å away or more, the two are taken as separate defects, and aren't counted here. Those may together cost less.", "Where this defect's charge is +2, an atom has left its site, or a carrier lies some way off, so the defect has no clear centre. The size correction's point charge is then put at whichever of several places, among the defect's parts, makes the correction largest. One point charge describes so extended a defect only roughly, so that energy and its levels are less sure.", "With the Fermi level less than 0.61 eV above the valence-band top its energy is below zero, so it would form until it had pushed the Fermi level back.", "The remaining notes are on the crystal's structure and ground state.", "At its size, the gap in r²SCAN+rVV10 is typically 20 to 40% too narrow, by our tests, and can be under half the real one."], "on_the_method": {"known_error": "This sort of defect wasn't checked systematically, but donors' levels deeper than 0.1 eV were 0.4 eV from measured ones on average, and anion vacancies' 0.6 eV; formation energies were 0.5 eV off for Schottky and Frenkel pairs, nearly all in halides, and a like calculation of neutral oxygen vacancies was 0.8 eV off."}}, "run_times": {"this_property": ["Our DFT code, r²SCAN single point, 2 runs (10 atoms): 15 s (49 k-points) and 31 s (169 k-points) on 4 vCPUs (AMD EPYC).", "Our DFT code, r²SCAN single point with band energies, 2 runs (10 atoms, 49 k-points): 15 s (bands at 3 k-points) and 25 s (bands at 28 k-points) on 4 vCPUs (AMD EPYC).", "Our DFT code, HSE06 single point (10 atoms, 64 k-points): 83 s on 16 vCPUs (Intel Xeon).", "Our DFT code, r²SCAN single point with band energies (10 atoms, 100 k-points, bands at 4 k-points): 15 s on 4 vCPUs (Intel Xeon 6975P-C).", "Our DFT code, r²SCAN DFPT Γ-point phonons, permittivity and Born charges with their ground state (10 atoms, 100 k-points, 200-point k-mesh for the density and further k-points of its own for the field's response): 6.9 min on 4 vCPUs (Intel Xeon Platinum 8488C).", "pydefect, finite-size charge corrections, 19 runs: 2 to 7 s each on 4 vCPUs (AMD EPYC), summing to 55 s.", "Its runs, timed or not, include those on the perfect crystal, and any on an element, but not those behind its hull of competing phases."]}}